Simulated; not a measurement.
{"formula": "CaCuP2O7", "space_group": "P2_1/c", "property": "electric field gradients and quadrupole couplings", "method": {"name": "r²SCAN", "program": "dft", "known_error": "In our tests on 74 crystals, none a known magnet or with a U, 83 quadrupole couplings lay typically 10% from the measured ones, but small ones can be far off, and in four salts with nearly degenerate d orbitals Fe's Mössbauer splittings were mostly 1.6 to 3 times too large."}, "notes": ["The gradients are for atoms at rest. Vzz is the tensor's principal value of largest size. A coupling is the size of eQVzz/h, for the isotope's tabulated quadrupole moment Q (Stone, IAEA, INDC(NDS)-0833, 2021). A site's number counts its element's sites in the structure's order.", "The gradients are those of the magnetic state, whose order, uneven filling of the orbitals or slight distortion can give a site a gradient or an asymmetry that the structure's symmetry forbids. Where it makes a site's atoms differ, the largest is given. An NQR line leaves out the hyperfine field of that order, which would split it.", "The remaining notes are on the crystal's structure and ground state.", "r²SCAN can choose the wrong magnetic order, or give one to a crystal that really has none."], "caution": "Some of these results are doubtful; see the notes after them.", "values": {"sites": {"Ca": {"Vzz_1e21_V_per_m2": -0.94, "asymmetry": 0.96, "isotope": "43Ca", "quadrupole_coupling_size_MHz": 0.924, "highest_NQR_line_MHz": 0.178}, "Cu": {"Vzz_1e21_V_per_m2": -17.3, "asymmetry": 0.04, "Vzz_axis": "at 78° to its shortest bond (to O)", "isotope": "63Cu", "quadrupole_coupling_size_MHz": 92.2, "highest_NQR_line_MHz": 46.1}, "P1": {"Vzz_1e21_V_per_m2": 5.57, "asymmetry": 0.51}, "P2": {"Vzz_1e21_V_per_m2": 4.45, "asymmetry": 0.38}, "O1": {"Vzz_1e21_V_per_m2": 8.22, "asymmetry": 0.25, "isotope": "17O", "quadrupole_coupling_size_MHz": 5.09, "highest_NQR_line_MHz": 1.51}, "O2": {"Vzz_1e21_V_per_m2": 7.75, "asymmetry": 0.25, "isotope": "17O", "quadrupole_coupling_size_MHz": 4.8, "highest_NQR_line_MHz": 1.42}, "O3": {"Vzz_1e21_V_per_m2": 8.6, "asymmetry": 0.79, "isotope": "17O", "quadrupole_coupling_size_MHz": 5.32, "highest_NQR_line_MHz": 1.46}, "O4": {"Vzz_1e21_V_per_m2": 12.7, "asymmetry": 0.55, "isotope": "17O", "quadrupole_coupling_size_MHz": 7.84, "highest_NQR_line_MHz": 2.24}, "O5": {"Vzz_1e21_V_per_m2": 7.68, "asymmetry": 0.75, "isotope": "17O", "quadrupole_coupling_size_MHz": 4.75, "highest_NQR_line_MHz": 1.31}, "O6": {"Vzz_1e21_V_per_m2": 8.86, "asymmetry": 0.87, "isotope": "17O", "quadrupole_coupling_size_MHz": 5.49, "highest_NQR_line_MHz": 1.48}, "O7": {"Vzz_1e21_V_per_m2": 9.23, "asymmetry": 0.62, "isotope": "17O", "quadrupole_coupling_size_MHz": 5.71, "highest_NQR_line_MHz": 1.61}}}, "structure": {"cell": {"a": 5.233, "b": 8.035, "c": 13.256, "beta": 111.72}, "sites": [["Ca", "4e", 0.0126, 0.1786, 0.2242], ["Cu", "4e", 0.3163, 0.64, 0.6109], ["P", "4e", 0.3265, 0.2011, 0.0148], ["P", "4e", 0.4108, 0.0277, 0.6643], ["O", "4e", 0.1158, 0.1851, 0.9018], ["O", "4e", 0.1782, 0.0434, 0.7054], ["O", "4e", 0.2517, 0.1021, 0.0995], ["O", "4e", 0.3108, 0.1059, 0.5455], ["O", "4e", 0.3303, 0.6229, 0.7657], ["O", "4e", 0.3738, 0.6653, 0.4716], ["O", "4e", 0.498, 0.6496, 0.1547]], "relaxed_in": "r²SCAN", "starting_structure": "a measured one from the Crystallography Open Database"}, "ground_state": {"method": "r²SCAN", "program": "dft", "energy_above_hull_meV_per_atom": 0, "magnetic_order": "antiferromagnetic"}, "notes_on_the_results": {"notes": ["Among the atoms of Cu, Vzz lies along 2 different directions.", "By Löwdin's projections, Cu's d orbitals hold 9.26 electrons, and dxy + dx²−y² − (dxz + dyz)/2 − dz² is −0.66, with z along the axis of Vzz. These counts move charge from anions to cations, so they compare only between sites with like neighbours, and to about 0.03 electron. A positive imbalance makes Vzz more positive, but uneven p orbitals, which aren't counted, often outweigh it.", "Where the asymmetry is near 1, Vzz's sign and axis say little.", "The remaining notes are on the crystal's structure and ground state.", "Learned potentials relaxed some other structures of this formula and put them higher, and DFT didn't calculate them, so one may still be lower.", "Without a U, the gap in r²SCAN of a compound with moments on an open d shell can be several times too narrow."]}, "run_times": {"this_property": ["r²SCAN single point with electric field gradients (44 atoms, 72 k-points, spin-polarised): 96 s on 16 vCPUs (AMD EPYC).", "r²SCAN single point (44 atoms, 72 k-points, spin-polarised): 2.0 min on 16 vCPUs (AMD EPYC).", "Together these used 58 vCPU-minutes."]}}